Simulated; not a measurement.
{"formula": "Hf2Se3", "space_group": "C2/c", "property": "optical response and colour of a metal", "method": {"name": "r²SCAN", "program": "dft", "known_error": "In our tests on 21 metals, its reflectance near 633 nm missed the measured one by 4 percentage points in the median, but by 19 to 28 in copper, TiN and AuAl₂, and in an earlier test by 38 in VN."}, "notes": ["The spectrum is that of independent particles, without local fields or spin–orbit coupling. The free electrons' damping isn't calculated, but taken as 0.1 eV. The transitions between bands are smeared by 0.1 eV, and their lifetimes, which would smooth peaks and dips, are left out.", "A reflectance is a flat surface's at normal incidence, and the colour is that of its mirror reflection in daylight. They and ε are means over polarisations. The film is free-standing and has that mean ε, and the sunlight is AM1.5G. The sphere is far smaller than the wavelength, and a value for a range is a mean over photon energy. The dip is the lowest clear local minimum from 390 to 750 nm, and its place is only rough.", "The lowest plasmon is taken as the first energy at which ε₁ rises through zero with an ε₂ under 2, or under 5 if that zero is sharp. The strongest peak of energy loss can lie far higher. Over 8 eV ε₁ often grazes zero, so the plasmon can be many eV wide, and another zero could have counted. Its energy hasn't been tested against measurement."], "values": {"unscreened_plasma_energy_of_free_electrons_eV": 4.31, "least_unscreened_plasma_energy_over_polarisations_eV": 2.64, "polarisation_of_plasmon_and_onset": "in the direction in which the crystal conducts best", "lowest_plasmon_eV": 19.92, "interband_onset_eV": null, "reflectance_percent": {"450 nm": 22, "550 nm": 21, "633 nm": 33, "650 nm": 39}, "permittivity_at_633_nm": {"ε1": -1.3, "ε2": 4.2}, "dip_in_reflectance": {"wavelength_nm": 540, "reflectance_percent": 20}, "interband_ε2": {"0.5 eV": 7.5, "0.75 eV": 4.7, "1 eV": 14, "1.25 eV": 17, "1.5 eV": 13, "2 eV": 3.8, "3 eV": 4.7, "5 eV": 7.6}, "plasmonic_quality_−ε1/ε2_at_633_nm": 0.3, "colour_CIELAB": {"L*": 55, "a*": 11, "b*": 1, "C*": 11}, "sunlight_absorbed_by_an_opaque_piece_percent": 51, "daylight_through_a_10_nm_film_percent": 66, "width_of_hyperbolic_range_eV": 0.42, "absorption_of_a_small_sphere_in_water_um2_per_um3": {"400 to 700 nm": 21, "700 to 1350 nm": 12}, "mean_interband_ε2_from_800_to_2500_nm": 12}, "structure": {"cell": {"a": 6.529, "b": 11.262, "c": 6.457, "beta": 109.58}, "sites": [["Hf", "4e", 0, 0.2469, 0.25], ["Hf", "4e", 0, 0.9192, 0.25], ["Se", "4c", 0.25, 0.25, 0], ["Se", "8f", 0.236, 0.4208, 0.5023]], "relaxed_in": "r²SCAN", "starting_structure": "a calculated one from the Alexandria database"}, "ground_state": {"method": "r²SCAN", "program": "dft", "energy_above_hull_meV_per_atom": 84, "magnetic_order": "none"}, "notes_on_the_results": {"notes": ["The free electrons' plasma energy is 4.31 eV (5.5 at 38° from c, 4.3 along b and 2.6 at 18° from a). The plasmon is given for light polarised in the direction in which the crystal conducts best. That polarisation's ε₁ first rises through zero at 2.00 eV, but with an ε₂ of 2.6 that is too damped to count as a plasmon. With such a loss a zero counts only if its width is under a fifth of its energy, and this one's width is 0.41 eV. The lowest zero that is sharp, or has little loss, is the plasmon at 19.92 eV.", "Up to 8 eV, the mean ε₂ of the transitions between bands has local peaks of 18 at 1.2 eV and 8.6 at 6.6 eV. For light polarised in the direction in which the crystal conducts best, the ε₂ of the transitions between bands is already over 1 at 0.3 eV, the lowest energy that is looked at, so no onset is given. A clear window, in which it stays under 1 just above the plasmon, is looked for only where the plasmon lies under 5 eV.", "At 633 nm, by axis, ε is −3.9 + 6.8i at 32° from c, −0.10 + 2.8i at 52° from a and 0.18 + 3.2i along b. Depending on the polarisation, the reflectance runs from 23 to 51%, a contrast of 28 points.", "Between 0.5 and 5 eV, a small sphere of it in water absorbs with its most prominent peak at 1.79 eV, where its cross-section for each volume is 41 μm² per μm³ and ε is −2.7 + 2.8i for the polarisation that absorbs most. The sphere's plasmon needs ε₁ near −3.5 and a small ε₂.", "From 0.67 eV to 1.09 eV the crystal is hyperbolic: ε₁ is negative for one polarisation and positive for another, and in both larger in size than ε₂. The loss matters least at 0.80 eV, where ε is −44 + 9.1i at 41° from c and 15 + 5.8i at 22° from a. Its lower end is set by the positive ε₁, and just beyond it ε is 5.0 + 5.7i at 21° from a. Its upper end is set by the positive ε₁, and just beyond it ε is 23 + 23i at 23° from a.", "The remaining notes are on the crystal's structure and ground state.", "Another structure of this formula, one from the Materials Project in space group Cc, lies 66 meV per atom below the crystal."]}, "run_times": {"this_property": ["r²SCAN single point with independent-particle optics (10 atoms, 288 k-points, 185 bands, k·p interpolation between the k-points): 59 s on 16 vCPUs (Intel Xeon)."]}}